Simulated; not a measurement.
{"material": "amorphous La₀.₇Zn₀.₃O₁.₃₅ on 4H-SiC", "family": "amorphous insulators on GaN and silicon carbide", "design": {"channel": "4H-SiC", "host": "La", "guest": "Zn", "share": 0.3, "nitrogen": 0}, "what": "one cell of amorphous La₀.₇Zn₀.₃O₁.₃₅", "formula": "La30Zn13O58", "method": "Quenched from the melt with the learned potential PET-MAD, which also gave the vibrations, and relaxed with its cell in r²SCAN (our DFT code). The gap with vibrations is from one snapshot, so its difference from the gap at rest is noisy. A gap is at Γ. It passes over one filled level for every 20 anions, and up to as many empty ones that are spread over fewer than ten atoms. The optical permittivity is from r²SCAN in VASP.", "check_against_measurements": {"summary": "Barriers for holes were compared with 18 photoemission values from three groups, mostly of simple oxides on GaN. A change of insulator within one group's values was 0.63 eV off, against 1.03 eV for predicting no change, but among the metal oxides alone it was hardly better than predicting no change. Barriers for electrons failed the same check (1.6 eV off, no better than no change), and oxynitrides, the interface's own dipole and the other properties are unchecked.", "properties": {"barrier for holes": {"bar": "missed, with an error in a change of 0.63 eV, where 0.5 was allowed and predicting no change gives 1.03", "least_change_taken_as_resolved": "0.65 eV"}}, "failed": {"barrier for electrons": "an error in a change of 1.63 eV, against a bar of 0.50 and 1.60 for predicting no change"}}, "known_limit": "Against 12 measured cases on GaN and SiC, ten of this method's conduction edges were within about 0.8 eV, as often high as low. MgO's was about 3 eV too low, and that of an oxide of Al and Ti 1.5 eV too high. So a change in the barrier for electrons between insulators was no better than predicting none.", "caveats": ["By our own rule, a cell is partly crystallised if its cations' strongest Bragg peak is over half a perfect crystal's. Glassy ones have 0.15 to 0.4 of it, and some lie between.", "The hybrid's gaps of these glasses can miss those of real films by about 2 eV either way. Silica's is 9.9 eV against a measured 8.9 (Afanas'ev and Stesmans, 2000), and MgO's barriers on GaN are 2.3 eV for holes and 0.1 for electrons, against a measured 1.2 and 2.8 (Supardan and colleagues, 2019)."], "quench_ps": 15.3, "partly_crystallised": false, "density_g_cm3": 6.017, "optical_permittivity_zz": 4.107, "gap_ev": {"r2scan": 3.502, "hse06": 4.535, "dielectric_dependent_pbe0": 5.209, "dielectric_dependent_pbe0_with_vibrations": 4.97}, "cations": {"La": {"anions_around": 6.367, "median_bond_angstrom": 2.462}, "Zn": {"anions_around": 4.0, "median_bond_angstrom": 1.964}}, "largest_force_left_ev_angstrom": 0.048, "structure_from_learned_potential": {"lattice_angstrom": [[11.776, 0.0, 0.0], [0.0, 11.776, 0.0], [0.0, 0.0, 11.776]], "sites_fractional": [["La", 0.4646, 0.4546, 0.3465], ["La", 0.855, 0.4278, 0.3987], ["La", 0.2275, 0.292, 0.1396], ["O", 0.5534, 0.7246, 0.1735], ["La", 0.8605, 0.2173, 0.8321], ["O", 0.4266, 0.6052, 0.4849], ["O", 0.3994, 0.9029, 0.099], ["La", 0.6209, 0.5947, 0.5665], ["O", 0.9223, 0.5998, 0.31], ["Zn", 0.122, 0.3934, 0.3544], ["O", 0.9268, 0.0696, 0.252], ["La", 0.9396, 0.452, 0.0773], ["Zn", 0.9858, 0.2057, 0.1653], ["O", 0.5174, 0.4383, 0.0917], ["O", 0.6841, 0.2722, 0.9643], ["La", 0.0867, 0.942, 0.7391], ["O", 0.2137, 0.1457, 0.4742], ["La", 0.4393, 0.7649, 0.349], ["La", 0.2496, 0.5406, 0.5535], ["La", 0.8834, 0.0131, 0.5195], ["Zn", 0.4206, 0.374, 0.9796], ["Zn", 0.8985, 0.9066, 0.2313], ["O", 0.7817, 0.8396, 0.1347], ["O", 0.7824, 0.3339, 0.6856], ["O", 0.9944, 0.6698, 0.777], ["O", 0.2259, 0.0811, 0.1607], ["O", 0.4776, 0.1851, 0.6938], ["Zn", 0.8456, 0.7281, 0.748], ["La", 0.157, 0.636, 0.8947], ["O", 0.045, 0.4314, 0.4978], ["Zn", 0.2048, 0.8384, 0.4846], ["La", 0.2034, 0.9117, 0.043], ["La", 0.3914, 0.8025, 0.7676], ["O", 0.1185, 0.4599, 0.2029], ["Zn", 0.8288, 0.1793, 0.323], ["O", 0.7601, 0.5408, 0.0805], ["La", 0.4135, 0.0583, 0.2239], ["La", 0.9139, 0.7962, 0.9971], ["O", 0.4941, 0.3995, 0.8237], ["La", 0.1277, 0.6564, 0.2269], ["O", 0.2799, 0.8806, 0.6257], ["O", 0.0522, 0.8562, 0.1818], ["La", 0.2005, 0.277, 0.8405], ["O", 0.019, 0.9399, 0.9232], ["O", 0.5685, 0.0986, 0.0963], ["O", 0.6675, 0.4828, 0.3405], ["O", 0.2187, 0.8278, 0.8598], ["Zn", 0.5933, 0.0744, 0.3939], ["La", 0.9101, 0.4827, 0.711], ["O", 0.851, 0.3082, 0.2082], ["O", 0.2926, 0.9119, 0.361], ["O", 0.4017, 0.269, 0.2467], ["Zn", 0.4289, 0.3448, 0.6702], ["Zn", 0.682, 0.8721, 0.409], ["La", 0.9477, 0.7185, 0.479], ["O", 0.0286, 0.3225, 0.752], ["O", 0.7, 0.1218, 0.763], ["La", 0.6809, 0.9325, 0.721], ["La", 0.1258, 0.0343, 0.3252], ["O", 0.2668, 0.3657, 0.6749], ["O", 0.8932, 0.2173, 0.471], ["O", 0.0537, 0.2656, 0.0271], ["O", 0.3514, 0.2276, 0.9711], ["O", 0.6278, 0.7212, 0.4165], ["O", 0.2859, 0.4758, 0.9483], ["O", 0.1012, 0.2386, 0.2889], ["O", 0.1479, 0.6873, 0.4465], ["La", 0.6739, 0.4675, 0.919], ["O", 0.6755, 0.0061, 0.5252], ["La", 0.4125, 0.625, 0.0789], ["La", 0.6496, 0.2346, 0.5871], ["O", 0.4511, 0.1346, 0.4446], ["La", 0.6399, 0.2823, 0.1596], ["O", 0.2971, 0.6239, 0.7341], ["La", 0.5346, 0.1522, 0.8885], ["O", 0.5344, 0.3968, 0.5529], ["O", 0.6719, 0.2086, 0.3501], ["O", 0.8555, 0.8441, 0.6356], ["La", 0.5934, 0.8953, 0.0661], ["O", 0.5285, 0.9497, 0.8579], ["O", 0.3486, 0.6065, 0.2616], ["La", 0.7293, 0.6544, 0.2391], ["O", 0.5711, 0.7655, 0.6768], ["O", 0.497, 0.6521, 0.8954], ["O", 0.1977, 0.1116, 0.7311], ["O", 0.7354, 0.5933, 0.7595], ["Zn", 0.3311, 0.2408, 0.4011], ["O", 0.0578, 0.9216, 0.4998], ["O", 0.8428, 0.8555, 0.3793], ["La", 0.0695, 0.2425, 0.5776], ["O", 0.2817, 0.3966, 0.4155], ["O", 0.8278, 0.5676, 0.5387], ["La", 0.3453, 0.0686, 0.597], ["O", 0.0158, 0.6306, 0.0407], ["O", 0.2331, 0.7116, 0.0659], ["O", 0.7508, 0.8086, 0.8745], ["Zn", 0.3959, 0.5294, 0.8167], ["O", 0.5663, 0.9389, 0.3034], ["O", 0.9557, 0.0918, 0.6837], ["Zn", 0.6301, 0.7057, 0.8243], ["O", 0.8672, 0.4188, 0.8961]]}, "structure_after_r2scan": {"lattice_angstrom": [[11.787, -0.104, -0.271], [-0.104, 11.685, -0.207], [-0.271, -0.207, 11.923]], "sites_fractional": [["La", 0.4435, 0.4736, 0.3162], ["La", 0.8442, 0.4121, 0.412], ["La", 0.2153, 0.281, 0.1299], ["O", 0.547, 0.7246, 0.1851], ["La", 0.9052, 0.2041, 0.8451], ["O", 0.4266, 0.6056, 0.4787], ["O", 0.3932, 0.8899, 0.105], ["La", 0.6198, 0.6002, 0.5687], ["O", 0.9158, 0.6021, 0.312], ["Zn", 0.1131, 0.3899, 0.3413], ["O", 0.9113, 0.0566, 0.2121], ["La", 0.9311, 0.4451, 0.0739], ["Zn", 0.9682, 0.1952, 0.1495], ["O", 0.4861, 0.4638, 0.118], ["O", 0.6438, 0.2896, 0.9915], ["La", 0.1037, 0.9435, 0.735], ["O", 0.2184, 0.16, 0.4652], ["La", 0.4394, 0.7756, 0.3535], ["La", 0.2519, 0.5447, 0.5469], ["La", 0.8821, 0.0087, 0.5348], ["Zn", 0.4137, 0.3823, 0.9968], ["Zn", 0.8917, 0.8938, 0.24], ["O", 0.7762, 0.8204, 0.1369], ["O", 0.835, 0.3186, 0.5962], ["O", 0.0025, 0.66, 0.7316], ["O", 0.2215, 0.0769, 0.1638], ["O", 0.4781, 0.18, 0.7023], ["Zn", 0.8534, 0.7257, 0.7472], ["La", 0.1469, 0.6351, 0.8794], ["O", 0.0453, 0.4259, 0.4837], ["Zn", 0.2053, 0.8432, 0.486], ["La", 0.1957, 0.9098, 0.0452], ["La", 0.3968, 0.807, 0.7735], ["O", 0.1089, 0.4593, 0.1915], ["Zn", 0.8432, 0.1612, 0.3161], ["O", 0.7453, 0.5071, 0.094], ["La", 0.41, 0.0629, 0.2299], ["La", 0.9156, 0.8037, 0.0052], ["O", 0.475, 0.3931, 0.8405], ["La", 0.121, 0.6568, 0.2323], ["O", 0.2911, 0.8834, 0.6289], ["O", 0.0448, 0.8504, 0.1873], ["La", 0.2318, 0.2916, 0.8204], ["O", 0.025, 0.9393, 0.9177], ["O", 0.5621, 0.0965, 0.1099], ["O", 0.6542, 0.4663, 0.3305], ["O", 0.2258, 0.8278, 0.8602], ["Zn", 0.6042, 0.0836, 0.3973], ["La", 0.8986, 0.4742, 0.7114], ["O", 0.8494, 0.3032, 0.2139], ["O", 0.2985, 0.9266, 0.3786], ["O", 0.3905, 0.2702, 0.2451], ["Zn", 0.4412, 0.344, 0.6745], ["Zn", 0.6825, 0.8746, 0.4174], ["La", 0.9484, 0.7126, 0.4869], ["O", 0.0456, 0.3374, 0.7634], ["O", 0.7172, 0.1357, 0.7771], ["La", 0.6862, 0.9385, 0.7321], ["La", 0.1107, 0.0441, 0.3284], ["O", 0.2803, 0.3654, 0.6523], ["O", 0.963, 0.1522, 0.436], ["O", 0.0248, 0.2553, 0.0157], ["O", 0.3465, 0.2303, 0.9767], ["O", 0.6281, 0.7217, 0.4165], ["O", 0.2802, 0.4848, 0.9397], ["O", 0.0937, 0.2368, 0.2668], ["O", 0.1478, 0.6896, 0.4425], ["La", 0.662, 0.4682, 0.919], ["O", 0.6696, 0.0064, 0.5358], ["La", 0.3956, 0.6515, 0.0744], ["La", 0.6545, 0.2307, 0.5996], ["O", 0.4677, 0.1585, 0.4476], ["La", 0.6437, 0.3053, 0.1798], ["O", 0.3007, 0.624, 0.7333], ["La", 0.5308, 0.1526, 0.9016], ["O", 0.5677, 0.4057, 0.6017], ["O", 0.7063, 0.2104, 0.3794], ["O", 0.8499, 0.8427, 0.6397], ["La", 0.5935, 0.8993, 0.0837], ["O", 0.5417, 0.9485, 0.872], ["O", 0.33, 0.6308, 0.2544], ["La", 0.7226, 0.6441, 0.2438], ["O", 0.5719, 0.7696, 0.6844], ["O", 0.5071, 0.6535, 0.903], ["O", 0.2113, 0.1157, 0.7195], ["O", 0.736, 0.591, 0.7636], ["Zn", 0.3356, 0.2539, 0.4012], ["O", 0.061, 0.9196, 0.516], ["O", 0.8425, 0.8587, 0.3864], ["La", 0.0753, 0.2478, 0.5781], ["O", 0.277, 0.4076, 0.3995], ["O", 0.8219, 0.5664, 0.5387], ["La", 0.3499, 0.0702, 0.5811], ["O", 0.9865, 0.6191, 0.0009], ["O", 0.2042, 0.7111, 0.0606], ["O", 0.766, 0.8085, 0.8696], ["Zn", 0.3957, 0.534, 0.8236], ["O", 0.5687, 0.9456, 0.3088], ["O", 0.9707, 0.0962, 0.6937], ["Zn", 0.6357, 0.708, 0.8269], ["O", 0.8417, 0.3924, 0.882]]}, "run_times": ["r²SCAN and HSE06 on the channel's crystal in our DFT code (8 atoms): 8 s on 16 vCPUs (Intel Xeon).", "melt, quench and vibrations of the glass with PET-MAD, 6 runs (101 atoms): 1,737 to 2,288 s each on 4 vCPUs (AMD EPYC).", "r²SCAN relaxation of the glass in our DFT code, 6 runs (101 atoms): 233 to 1,755 s each on 16 vCPUs (AMD EPYC, Intel Xeon).", "levels of the glass in our DFT code, once with HSE06 and twice with dielectric-dependent PBE0, 6 runs (101 atoms): 475 to 883 s each on 16 vCPUs (AMD EPYC, Intel Xeon).", "melt and quench of the insulator on the channel with PET-MAD, 10 runs (274 atoms): 927 to 1,659 s each on 16 vCPUs (AMD EPYC, Intel Xeon).", "r²SCAN relaxation of the stack in our DFT code, 10 runs (370 atoms): 252 to 1,407 s each on 16 vCPUs (AMD EPYC, Intel Xeon)."]}